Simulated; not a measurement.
{"formula": "CaAu4In2Al", "space_group": "R-3m", "property": "optical response and colour of a metal", "method": {"name": "r²SCAN", "program": "dft", "known_error": "In our tests on 21 metals, its reflectance near 633 nm missed the measured one by 4 percentage points in the median, but by 19 to 28 in copper, TiN and AuAl₂, and in an earlier test by 38 in VN."}, "notes": ["The spectrum is that of independent particles, without local fields or spin–orbit coupling. The free electrons' damping isn't calculated, but taken as 0.1 eV. The transitions between bands are smeared by 0.1 eV, and their lifetimes, which would smooth peaks and dips, are left out.", "A reflectance is a flat surface's at normal incidence, and the colour is that of its mirror reflection in daylight. They and ε are means over polarisations. The film is free-standing and has that mean ε, and the sunlight is AM1.5G. The sphere is far smaller than the wavelength, and a value for a range is a mean over photon energy.", "r²SCAN puts the filled d bands of Au too high, so any transitions from them begin too low, in a true metal by some tenths of an eV.", "The lowest plasmon is taken as the first energy at which ε₁ rises through zero with an ε₂ under 2, or under 5 if that zero is sharp. The strongest peak of energy loss can lie far higher. Over 8 eV ε₁ often grazes zero, so the plasmon can be many eV wide, and another zero could have counted. Its energy hasn't been tested against measurement."], "values": {"unscreened_plasma_energy_of_free_electrons_eV": 6.13, "least_unscreened_plasma_energy_over_polarisations_eV": 4.52, "polarisation_of_plasmon_and_onset": "across c", "lowest_plasmon_eV": 10.91, "interband_onset_eV": null, "reflectance_percent": {"450 nm": 74, "550 nm": 72, "633 nm": 72, "650 nm": 71}, "permittivity_at_633_nm": {"ε1": -14, "ε2": 27}, "interband_ε2": {"0.5 eV": 71, "0.75 eV": 62, "1 eV": 48, "1.25 eV": 27, "1.5 eV": 24, "2 eV": 26, "3 eV": 7.3, "5 eV": 3.8}, "plasmonic_quality_−ε1/ε2_at_633_nm": 0.53, "colour_CIELAB": {"L*": 88, "a*": 1, "b*": -1, "C*": 2}, "sunlight_absorbed_by_an_opaque_piece_percent": 26, "daylight_through_a_10_nm_film_percent": 18, "width_of_hyperbolic_range_eV": 0.0, "absorption_of_a_small_sphere_in_water_um2_per_um3": {"400 to 700 nm": 12, "700 to 1350 nm": 3.6}, "mean_interband_ε2_from_800_to_2500_nm": 45}, "structure": {"cell": {"a": 4.626, "c": 26.952}, "sites": [["Ca", "3a", 0, 0, 0], ["Au", "6c", 0, 0, 0.1436], ["Au", "6c", 0, 0, 0.3982], ["In", "6c", 0, 0, 0.252], ["Al", "3b", 0, 0, 0.5]], "relaxed_in": "r²SCAN", "starting_structure": "a calculated one from the Alexandria database"}, "ground_state": {"method": "r²SCAN", "program": "dft", "energy_above_hull_meV_per_atom": 108, "magnetic_order": "none"}, "notes_on_the_results": {"notes": ["The free electrons' plasma energy is 6.13 eV (6.8 across c and 4.5 along c). The plasmon is given for light polarised across c, where the crystal conducts best. With the transitions between bands, the lowest plasmon lies at 10.91 eV, where that polarisation's ε₁ rises through zero and ε₂, with the free electrons' part, is 1.2.", "For light polarised across c, the ε₂ of the transitions between bands is already over 1 at 0.3 eV, the lowest energy that is looked at, so no onset is given. A clear window, in which it stays under 1 just above the plasmon, is looked for only where the plasmon lies under 5 eV.", "At 633 nm, depending on the polarisation, it reflects 75% across c and 66% along c, a contrast of 10 points by the unrounded values.", "The absorption of a small sphere of it in water has no strong, clear peak between 0.5 and 5 eV, but rises to 107 μm² per μm³ by 5 eV. The sphere's plasmon needs ε₁ near −3.5 and a small ε₂.", "From 7.10 eV to 7.84 eV, ε₁ is negative for one polarisation and positive for another, and that is the widest of several such stretches. But to count as hyperbolic it has to be larger in size than ε₂ in both, and no such range is 0.05 eV wide. Within that stretch it comes nearest at 7.40 eV, where ε is −0.63 + 3.0i across c and 0.57 + 2.9i along c."]}, "run_times": {"this_property": ["r²SCAN single point with independent-particle optics (8 atoms, 400 k-points, 112 bands, k·p interpolation between the k-points): 1.9 min on 4 vCPUs (Intel Xeon)."]}}